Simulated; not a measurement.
{"material": "HfO2 with Y on 12.5% of the cation sites and Ta on 12.5% of the cation sites, stress-free", "series": ["Fluorite oxides with 4 Y on cation sites and 4 Ta on cation sites, in a cell of 32 formula units, stress-free: the host changes", "HfO2 with 4 X on cation sites and 4 Ta on cation sites, in a cell of 32 formula units, stress-free: the element X changes", "HfO2 with n Y on cation sites and n Ta on cation sites, in a cell of 32 formula units, stress-free: the number n changes"], "method": "Plane-wave PAW DFT in our DFT code, with static nuclei, in a neutral periodic cell of 32 formula units, Hf24Y4Ta4O64. Structures were searched with the learned potential PET-MAD, which also proposed the steps, and relaxed on r²SCAN+rVV10's forces at the k-point (¼, ¼, ¼). Values in r²SCAN, PBEsol and LDA are each relaxed again in that functional, on its own lattice, and HSE06's are single points on the r²SCAN+rVV10 structures. Energies, gaps and charges are taken on four k-points that include Γ, after a search for lower electronic states, which also tries spin in the main method, and in the others if the gap is narrow. A gap is between the last filled and the first empty level there, a defect's included. The smooth cutoff is centred at 570 eV, or 510 eV in HSE06. The cell's edges are free and its angles held. The polar phase's long axis is a, its polar and spacer layers alternate along b, and its polar axis is c. Space groups are those of the pure oxides. The starting state was tested for a plateau by relaxing its atoms further, towards 0.001 eV/Å, and then its cell if they moved, and any fall of over 0.5 meV per formula unit was kept. The reversed states and any minimum on a route weren't tested so. The cations are in one fixed quasi-random arrangement. Coordinations are Hoppe's effective ones, with their weighted bond lengths. The dopants' and vacancies' sites aren't searched again in the reversed state, so it can differ in energy. Uniform reversal is a climbing elastic band on which the rows of anions along c are held in step, as is the ions' net shift along a and b. The atoms are otherwise free. A barrier is its top over the starting state. That top wasn't tested for a second unstable direction, so a lower way may lie beside it. The polarisation is half the charge that a reversal moves along c, by Berry phases. Those phases, and the images' and the reversed state's energies, are at (¼, ¼, ¼). The steepest slope is the field along c at which the band's own path would run downhill throughout. Nothing is relaxed in a field, so it only estimates the intrinsic coercive field. Real films switch by nuclei and moving walls, at lower fields. The free path holds no atoms, and its barrier depends on the cell's size. It was searched with PET-MAD, on which its way between the saddles rests. The other methods have only the saddle that is highest in the main one.", "known_errors": ["The checks against measurements give mean differences, for r²SCAN+rVV10 unless another method is named. Our marks were set beforehand. A value's is in brackets, and changes between compositions or stresses have to be within 50% of their size, with 80% going the right way.", "The polarisation by the tetragonal route, against spontaneous ones inferred from Y-doped HfO2 films: 12% off on 3 values (mark 20%). This met our marks.", "That polarisation, against √3 times the remanent one of (111) HfO2 films with Ce, Y or Zr: 2.1 times as large on 5 values (mark 20%); the changes are 46% off; 2 of 2 go the right way. This missed our marks. A remanent value counts only the part of a film that is polar and switches.", "The steepest slope of a uniform reversal's energy against its polarisation, on the route where it's least, against the coercive fields along c of (111) HfO2 films with Ce, Y or Zr: 7.7 times as large on 5 values (mark 50%). This missed our marks. Films switch by nuclei and moving walls.", "Barriers have no measured values. Other dopants weren't checked, nor the effects of vacancies or strain.", "VASP's r²SCAN+rVV10 differs by 4% on 22 barriers (of 74 meV per formula unit on average).", "In undoped crystals, on 24 barriers (of 106 meV per formula unit on average), the differences from the RPA are 5% for r²SCAN+rVV10, 7% for r²SCAN, 5% for PBEsol, 9% for LDA and 12% for HSE06.", "The free path is searched twice, the second time harder, and the lower sound one is kept. ", "Our DFT code warns that the Berry phases' mesh is coarse, but 2×2×4 k-points changed 15 polarisations by 0.3% at most.", "Another quasi-random arrangement of the dopants changed 48 uniform barriers by 11% on average, and 37 meV per formula unit at most."], "starting_state": {"r²SCAN+rVV10": {"a_b_c_A": [5.246, 5.041, 5.068], "volume_per_cation_site_A3": 33.51, "by_element": {"Y": {"coordination": 6.7, "bond_A": 2.254, "bader_charge_e": 2.25}, "Hf": {"coordination": 6.7, "bond_A": 2.133, "bader_charge_e": 2.73}, "Ta": {"coordination": 6.5, "bond_A": 2.04, "bader_charge_e": 3.03}, "O": {"coordination": 3.3, "bond_A": 2.126, "bader_charge_e": -1.35}}, "mean_anion_shifts_from_fluorite_A": {"tetragonal_along_a": 0.352, "polar_along_c": 0.284, "antipolar_along_c": 0.282}}, "gap_eV": {"r²SCAN+rVV10": 4.1, "HSE06": 5.23}}, "uniform_reversal": {"by the tetragonal structure": {"motion": "The threefold oxygens go back through their fluorite sites, and the same layers end polar.", "barrier_meV_per_formula_unit": {"r²SCAN+rVV10": 58.3, "r²SCAN": 54.2, "PBEsol": 55.6, "LDA": 54.9, "HSE06": 53.3}, "polarisation_uC_per_cm2": {"r²SCAN+rVV10": 53.2, "r²SCAN": 50.8, "PBEsol": 53.5, "LDA": 56.0}, "steepest_slope_as_a_field_there_and_back_MV_per_cm": {"r²SCAN+rVV10": [13.1, 14.8], "r²SCAN": [11.2, 13.0], "PBEsol": [12.7, 14.6], "LDA": [13.5, 14.8]}, "reversed_state's_energy_meV_per_formula_unit": {"r²SCAN+rVV10": -2.4, "r²SCAN": -2.5, "PBEsol": -2.1, "LDA": -2.1}, "r²SCAN+rVV10": {"band": "It began as a straight one by the undistorted tetragonal structure, since a band by way of the relaxed tetragonal minimum was higher.", "anions'_mean_travel_against_the_cations_A": 0.568, "effective_charge_of_an_anion_over_that_travel_e": -1.96, "images": {"charge_switched_uC_per_cm2": [0.0, 6.9, 13.9, 22.5, 34.2, 43.6, 54.9, 64.1, 74.0, 84.8, 92.7, 99.4, 106.4], "energy_meV_per_formula_unit": [0.0, 7.3, 24.9, 46.2, 56.6, 52.5, 48.1, 54.1, 58.4, 46.8, 24.3, 5.5, -2.4], "largest_force_left_eV_per_A": 0.03}}, "top": {"r²SCAN+rVV10": {"a_b_c_A": [5.227, 5.078, 5.071], "volume_per_cation_site_A3": 33.65, "by_element": {"Y": {"coordination": 7.1, "bond_A": 2.28, "bader_charge_e": 2.26}, "Hf": {"coordination": 6.4, "bond_A": 2.128, "bader_charge_e": 2.74}, "Ta": {"coordination": 5.2, "bond_A": 1.983, "bader_charge_e": 3.02}, "O": {"coordination": 3.1, "bond_A": 2.118, "bader_charge_e": -1.36}}, "mean_anion_shifts_from_fluorite_A": {"tetragonal_along_a": 0.292, "polar_along_c": -0.1, "antipolar_along_c": -0.074}}, "gap_eV": {"r²SCAN+rVV10": 4.31, "HSE06": 5.47}}}, "with the layers changing roles": {"motion": "The spacer layers turn polar as the polar ones turn into spacers. Halfway is the Pbcn structure, or the tetragonal one where the antipolar shift vanishes.", "barrier_meV_per_formula_unit": {"r²SCAN+rVV10": 70.3, "r²SCAN": 43.6, "PBEsol": 69.9, "HSE06": 31.9}, "HSE06_along_the_band": {"about": "The r²SCAN+rVV10 top is image 4, where the start is 0. HSE06 was run on each inner image whose r²SCAN+rVV10 energy over the start is positive and exceeds 80% of HSE06's at that top, and its highest counts as its top. Its own path wasn't relaxed.", "energy_by_image_meV_per_formula_unit": {"2": 21.8, "3": 31.9, "4": 27.5, "5": 2.6, "6": -19.0, "7": -4.9, "8": 13.8, "9": 21.5, "10": 15.7}}, "another_way": "In r²SCAN+rVV10 this band keeps an antipolar shift halfway, as the Pbcn structure does. A second band to the same state, begun by the tetragonal structure, has a barrier of 56.6 meV per formula unit. So this route's other values aren't for the lowest way to that state.", "polarisation_uC_per_cm2": {"r²SCAN+rVV10": 52.8, "r²SCAN": 50.4, "PBEsol": 53.1, "LDA": 55.8}, "steepest_slope_as_a_field_there_and_back_MV_per_cm": {"r²SCAN+rVV10": [12.8, 12.8], "r²SCAN": [10.9, 19.0], "PBEsol": [12.4, 13.8]}, "reversed_state's_energy_meV_per_formula_unit": {"r²SCAN+rVV10": -6.9, "r²SCAN": -7.2, "PBEsol": -6.1, "LDA": -5.8}, "no_field": "In LDA the band takes another way, or is too irregular for one.", "antipolar_shift_near_halfway_A": {"r²SCAN+rVV10": 0.39, "r²SCAN": 0.4, "PBEsol": 0.39, "LDA": 0.01}, "r²SCAN+rVV10": {"anions'_mean_travel_against_the_cations_A": 0.566, "effective_charge_of_an_anion_over_that_travel_e": -1.95, "images": {"charge_switched_uC_per_cm2": [0.0, 9.8, 20.4, 30.4, 39.4, 47.9, 52.2, 57.7, 65.9, 74.3, 84.6, 95.5, 105.6], "energy_meV_per_formula_unit": [0.0, 12.8, 40.5, 62.5, 70.4, 60.4, 50.0, 54.9, 60.1, 55.0, 36.1, 7.3, -6.9], "largest_force_left_eV_per_A": 0.05}}, "top": {"r²SCAN+rVV10": {"a_b_c_A": [5.521, 5.017, 5.14], "volume_per_cation_site_A3": 35.59, "by_element": {"Y": {"coordination": 6.0, "bond_A": 2.232, "bader_charge_e": 2.26}, "Hf": {"coordination": 5.8, "bond_A": 2.088, "bader_charge_e": 2.73}, "Ta": {"coordination": 5.5, "bond_A": 1.978, "bader_charge_e": 3.04}, "O": {"coordination": 2.8, "bond_A": 2.081, "bader_charge_e": -1.36}}, "mean_anion_shifts_from_fluorite_A": {"tetragonal_along_a": 0.476, "polar_along_c": 0.081, "antipolar_along_c": 0.308}}, "gap_eV": {"r²SCAN+rVV10": 4.61, "HSE06": 5.76}}}, "across the cation planes": {"motion": "The threefold oxygens go on through a plane of cations, by the Pbcm structure. That moves charge the opposite way to the other two routes.", "barrier_meV_per_formula_unit": {"r²SCAN+rVV10": 150.1, "r²SCAN": 161.1, "PBEsol": 151.0, "LDA": 149.5, "HSE06": 177.8}, "polarisation_uC_per_cm2": {"r²SCAN+rVV10": 67.9, "r²SCAN": 69.6, "PBEsol": 67.8, "LDA": 67.4}, "steepest_slope_as_a_field_there_and_back_MV_per_cm": {"r²SCAN+rVV10": [17.1, 17.7], "r²SCAN": [18.0, 18.5], "PBEsol": [17.9, 18.7], "LDA": [18.3, 19.4]}, "reversed_state's_energy_meV_per_formula_unit": {"r²SCAN+rVV10": 0.3, "r²SCAN": 0.3, "PBEsol": 0.3, "LDA": 0.3}, "r²SCAN+rVV10": {"anions'_mean_travel_against_the_cations_A": 0.699, "effective_charge_of_an_anion_over_that_travel_e": -2.03, "images": {"charge_switched_uC_per_cm2": [0.0, 8.1, 18.5, 32.2, 48.8, 67.4, 86.0, 102.6, 116.7, 127.8, 135.9], "energy_meV_per_formula_unit": [0.0, 9.9, 41.5, 89.8, 134.1, 149.9, 135.5, 94.7, 44.2, 10.1, 0.3], "largest_force_left_eV_per_A": 0.08}}, "top": {"r²SCAN+rVV10": {"a_b_c_A": [5.265, 4.984, 5.009], "volume_per_cation_site_A3": 32.86, "by_element": {"Y": {"coordination": 6.8, "bond_A": 2.276, "bader_charge_e": 2.24}, "Hf": {"coordination": 6.2, "bond_A": 2.118, "bader_charge_e": 2.72}, "Ta": {"coordination": 6.0, "bond_A": 2.012, "bader_charge_e": 3.01}, "O": {"coordination": 3.0, "bond_A": 2.102, "bader_charge_e": -1.35}}, "mean_anion_shifts_from_fluorite_A": {"tetragonal_along_a": 0.366, "polar_along_c": 0.623, "antipolar_along_c": 0.623}}, "gap_eV": {"r²SCAN+rVV10": 4.01, "HSE06": 5.1}}}}, "easiest_uniform_route": {"r²SCAN+rVV10": "with the layers changing roles or by the tetragonal structure (within 2 meV)", "r²SCAN": "with the layers changing roles", "note": "r²SCAN+rVV10 counts the second band with the layers changing roles. The other methods have only the first bands."}, "lowest_free_path_found": {"search": "PET-MAD relaxed 14 paths, towards 3 reversed states. The one that was kept, by its r²SCAN+rVV10 top, began as the route by the tetragonal structure, taken as a moving front. It has 3 high summits in PET-MAD, of which r²SCAN+rVV10 refined 2. No path began from the second, lower band with the layers changing roles, which might have led to a lower one.", "barrier_meV_per_formula_unit": {"r²SCAN+rVV10": 41.3, "r²SCAN": 36.7, "PBEsol": 40.1, "LDA": 40.4, "HSE06": 34.0}, "r²SCAN+rVV10": {"barrier_eV_per_cell": 1.32, "barrier_over_the_lowest_uniform_one": 0.73, "rows_of_oxygen_at_the_top": {"under a fifth of the way": 0, "on their way": 7, "over four fifths of the way": 1}}, "top": {"r²SCAN+rVV10": {"a_b_c_A": [5.234, 5.072, 5.087], "volume_per_cation_site_A3": 33.76, "by_element": {"Y": {"coordination": 7.2, "bond_A": 2.292, "bader_charge_e": 2.26}, "Hf": {"coordination": 6.5, "bond_A": 2.129, "bader_charge_e": 2.74}, "Ta": {"coordination": 5.5, "bond_A": 1.982, "bader_charge_e": 3.02}, "O": {"coordination": 3.1, "bond_A": 2.119, "bader_charge_e": -1.36}}, "mean_anion_shifts_from_fluorite_A": {"tetragonal_along_a": 0.297, "polar_along_c": -0.086, "antipolar_along_c": -0.092}}, "gap_eV": {"r²SCAN+rVV10": 4.24, "HSE06": 5.4}}}, "changes": {"from": "HfO2, stress-free", "the barrier to uniform reversal by the tetragonal structure, in meV per formula unit": {"r²SCAN+rVV10": -27.3, "r²SCAN": -30.4, "PBEsol": -24.2, "LDA": -24.0, "HSE06": -26.9, "methods_agree_on_the_sign": "yes"}, "the barrier to uniform reversal with the layers changing roles, in meV per formula unit": {"r²SCAN+rVV10": -22.5, "r²SCAN": -21.9, "PBEsol": -20.4, "HSE06": -20.1, "methods_agree_on_the_sign": "yes among these, but there is no value in LDA"}, "the barrier to uniform reversal across the cation planes, in meV per formula unit": {"r²SCAN+rVV10": -17.6, "r²SCAN": -20.9, "PBEsol": -19.5, "LDA": -16.7, "HSE06": -22.3, "methods_agree_on_the_sign": "yes"}, "the barrier on the lowest free path found, in meV per formula unit": {"methods_agree_on_the_sign": "yes", "note": "The two paths lead to different reversed states, by different routes, which the methods can rank differently."}, "the polarisation that reverses by the tetragonal structure, in μC/cm²": {"r²SCAN+rVV10": -0.7, "r²SCAN": -1.4, "PBEsol": -0.9, "LDA": -0.9, "methods_agree_on_the_sign": "yes"}, "the polarisation that reverses across the cation planes, in μC/cm²": {"r²SCAN+rVV10": -0.3, "r²SCAN": 0.3, "PBEsol": 0.1, "LDA": 0.0, "methods_agree_on_the_sign": "too close to tell"}}, "r²SCAN+rVV10_structure_at_the_top_by_the_tetragonal_structure": {"cell_A": [[10.455, 0.0, 0.0], [0.0, 10.156, 0.0], [0.0, 0.0, 10.141]], "fractional_positions": {"Y": "0.9972 0.9979 0.0238; 0.5000 0.2474 0.2707; 0.5033 0.5029 0.5254; 0.7502 0.7499 0.0191", "Hf": "0.9933 0.0043 0.5243; 0.9999 0.2453 0.2755; 0.0106 0.2473 0.7760; 0.9991 0.4954 0.0262; 0.0011 0.5051 0.5230; 0.0023 0.7545 0.2750; 0.0112 0.7439 0.7767; 0.2577 0.9977 0.2707; 0.2534 0.0055 0.7765; 0.2417 0.2417 0.0285; 0.2448 0.2463 0.5249; 0.2602 0.5007 0.7768; 0.2455 0.7413 0.0296; 0.2422 0.7566 0.5256; 0.4986 0.0035 0.0232; 0.4951 0.0015 0.5226; 0.5015 0.2472 0.7723; 0.4978 0.5010 0.0251; 0.5060 0.7534 0.2731; 0.7565 0.0038 0.2739; 0.7588 0.0049 0.7788; 0.7440 0.2463 0.0277; 0.7408 0.2380 0.5292; 0.7462 0.7545 0.5214", "Ta": "0.2624 0.5026 0.2842; 0.5027 0.7509 0.7802; 0.7603 0.5074 0.2788; 0.7636 0.4969 0.7698", "O": "0.1451 0.1141 0.1528; 0.1006 0.1308 0.4021; 0.1472 0.1156 0.6444; 0.1145 0.1258 0.8922; 0.0832 0.3486 0.1266; 0.1596 0.3777 0.3816; 0.0930 0.3633 0.6314; 0.1625 0.3696 0.8870; 0.1611 0.5962 0.1473; 0.1047 0.6242 0.3951; 0.1553 0.6172 0.6473; 0.1042 0.6202 0.9042; 0.1076 0.8480 0.1397; 0.1518 0.8764 0.3898; 0.0867 0.8620 0.6331; 0.1605 0.8639 0.8841; 0.3876 0.1226 0.1409; 0.3496 0.1224 0.4028; 0.3973 0.1338 0.6469; 0.3574 0.1272 0.8979; 0.3330 0.3905 0.1356; 0.3951 0.3936 0.3792; 0.3432 0.3817 0.6390; 0.4142 0.3867 0.8825; 0.4039 0.6288 0.1497; 0.3464 0.6363 0.3920; 0.4024 0.6465 0.6562; 0.3546 0.6315 0.8980; 0.3499 0.8793 0.1334; 0.4049 0.8808 0.3853; 0.3357 0.8957 0.6298; 0.4077 0.8792 0.8783; 0.6454 0.1054 0.1405; 0.6100 0.1262 0.4070; 0.6443 0.1029 0.6470; 0.6058 0.1329 0.8988; 0.5888 0.3518 0.1113; 0.6693 0.3804 0.3837; 0.6048 0.3504 0.6391; 0.6702 0.3834 0.8812; 0.6535 0.5966 0.1495; 0.6136 0.6331 0.3910; 0.6657 0.6121 0.6544; 0.5945 0.6295 0.8928; 0.5939 0.8612 0.1331; 0.6527 0.8778 0.3890; 0.5781 0.8426 0.6279; 0.6435 0.8773 0.8732; 0.8841 0.1430 0.1523; 0.8556 0.1262 0.4006; 0.8963 0.1418 0.6462; 0.8559 0.1307 0.8966; 0.8328 0.3936 0.1395; 0.9129 0.3893 0.3818; 0.8451 0.3942 0.6352; 0.9123 0.3771 0.8866; 0.9083 0.6233 0.1547; 0.8518 0.6255 0.3981; 0.9070 0.6402 0.6405; 0.8562 0.6111 0.8874; 0.8554 0.8822 0.1512; 0.9033 0.8758 0.3936; 0.8312 0.9012 0.6237; 0.8976 0.8710 0.8732"}}, "notes_on_the_results": {"doubts": ["In LDA the band with the layers changing roles settled on another way than in r²SCAN+rVV10, so its top (55.7 meV per formula unit) isn't counted as this route's barrier."]}, "run_times": ["tighter r²SCAN+rVV10 relaxations of the phases in our DFT code, 15 runs (96 atoms): 54 to 334 s each on 8 vCPUs (AMD EPYC, Intel Xeon).", "one route's r²SCAN+rVV10 relaxations and elastic bands in our DFT code, with starts and steps from PET-MAD, 5 runs (96 atoms): 630 to 1,354 s each on 8 vCPUs (AMD EPYC).", "a search for paths with PET-MAD, and its r²SCAN+rVV10 saddles in our DFT code, 2 runs (96 atoms): 1,384 to 2,334 s each on 16 vCPUs (AMD EPYC).", "r²SCAN+rVV10 single points in our DFT code, with a search for lower electronic states and Bader charges (96 atoms): 922 s on 16 vCPUs (AMD EPYC).", "the phases, bands and saddle relaxed again in r²SCAN, in our DFT code, with steps from PET-MAD (96 atoms): 4,604 s on 8 vCPUs (AMD EPYC).", "tighter r²SCAN relaxations of the phases in our DFT code (96 atoms): 376 s on 8 vCPUs (AMD EPYC).", "r²SCAN single points in our DFT code, with a search for lower electronic states (96 atoms): 409 s on 16 vCPUs (AMD EPYC).", "the phases, bands and saddle relaxed again in PBEsol, in our DFT code, with steps from PET-MAD (96 atoms): 1,454 s on 8 vCPUs (AMD EPYC).", "tighter PBEsol relaxations of the phases in our DFT code (96 atoms): 228 s on 8 vCPUs (AMD EPYC).", "PBEsol single points in our DFT code, with a search for lower electronic states (96 atoms): 151 s on 16 vCPUs (AMD EPYC).", "the phases, bands and saddle relaxed again in LDA, in our DFT code, with steps from PET-MAD (96 atoms): 4,090 s on 8 vCPUs (AMD EPYC).", "tighter LDA relaxations of the phases in our DFT code (96 atoms): 196 s on 8 vCPUs (AMD EPYC).", "LDA single points in our DFT code, with a search for lower electronic states (96 atoms): 136 s on 16 vCPUs (AMD EPYC).", "HSE06 single points in our DFT code, with a search for lower electronic states (96 atoms): 92 s on one H200.", "r²SCAN+rVV10 single points in our DFT code, with a search for lower electronic states and Berry phases (96 atoms): 1,564 s on 16 vCPUs (AMD EPYC).", "r²SCAN single points in our DFT code, with a search for lower electronic states and Berry phases (96 atoms): 1,800 s on 16 vCPUs (AMD EPYC).", "PBEsol single points in our DFT code, with a search for lower electronic states and Berry phases (96 atoms): 304 s on 16 vCPUs (AMD EPYC).", "LDA single points in our DFT code, with a search for lower electronic states and Berry phases (96 atoms): 320 s on 16 vCPUs (AMD EPYC).", "r²SCAN+rVV10 single points in our DFT code, with a search for lower electronic states, 3 runs (96 atoms): 123 to 203 s each on 16 vCPUs (AMD EPYC).", "HSE06 single points in our DFT code, with a search for lower electronic states (96 atoms): 84 s on one H100."]}